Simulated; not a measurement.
{"formula": "Sr2RhCu", "space_group": "R3m", "property": "plasma frequency and Fermi velocity", "method": {"name": "r²SCAN+rVV10", "program": "The DFT code and BoltzTraP2 26.3.1", "known_error": "In our tests on 28 metals, its plasma frequencies missed the measured ones by 13% in the median and were mostly too high, most of all in the magnets Fe and FeSn, at 1.7 and 2.6 times the measured."}, "notes": ["BoltzTraP2 interpolated the bands from 4070 irreducible k-points. The sums over the Fermi surface are at 300 K, without spin–orbit coupling. The plasma frequency is Drude's, unscreened. All electrons are taken to have one mean free path λ, which isn't calculated. Correlations that make electrons heavier are left out."], "structure": {"cell": {"a": 4.242, "c": 23.532}, "sites": [["Sr", "3a", 0, 0, 0], ["Sr", "3a", 0, 0, 0.1675], ["Rh", "3a", 0, 0, 0.4169], ["Cu", "3a", 0, 0, 0.7506]], "relaxed_in": "r²SCAN+rVV10", "starting_structure": "a calculated one from the Open Quantum Materials Database"}, "values": {"plasma_frequency_eV": 2.46, "rms_fermi_velocity_1e5_m_per_s": 3.13, "resistivity_times_mean_free_path_1e-16_ohm_m2": 36.4, "lowest_plasma_frequency_eV": 2.26, "highest_plasma_frequency_eV": 2.8, "resistivity_times_mean_free_path_along_best_axis_1e-16_ohm_m2": 34.2, "resistivity_times_mean_free_path_along_worst_axis_1e-16_ohm_m2": 41.6}, "ground_state": {"method": "r²SCAN+rVV10", "program": "dft", "energy_above_hull_meV_per_atom": 0, "magnetic_order": "none"}, "notes_on_the_results": {"notes": ["The plasma frequency is 2.26 eV in the ab plane and 2.80 along c, with a root mean square of 2.46. On their own k-mesh, these sums have 0.72 states per eV and atom at the Fermi level.", "The resistivity times λ is 34.2 × 10⁻¹⁶ Ω m² in the ab plane and 41.6 along c, with a harmonic mean of 36.4."]}, "run_times": {"this_property": ["r²SCAN+rVV10 single point with band energies, 2 runs (4 atoms, 400 k-points): 21 s (bands at 80 k-points) and 34 s (bands at 213 k-points) on 4 vCPUs (Intel Xeon).", "r²SCAN+rVV10 single point with band energies, 7 runs (4 atoms, 400 k-points): from 7 s (bands at 512 k-points) to 39 s (bands at 2,035 k-points) on 16 vCPUs (AMD EPYC), summing to 2.3 min.", "BoltzTraP2, band interpolation and Boltzmann transport, 4 runs (4 atoms, 3 bands): from 5 s (80 irreducible k-points) to 13 s (1,404 irreducible k-points) on 4 vCPUs (AMD EPYC), summing to 28 s.", "BoltzTraP2, band interpolation and Boltzmann transport (4 atoms, 3 bands, 4,070 irreducible k-points): 61 s on 32 vCPUs (AMD EPYC).", "r²SCAN+rVV10 single point with band energies (4 atoms, 400 k-points, bands at 320 k-points): 13 s on 16 vCPUs (AMD EPYC).", "Together these used 78 vCPU-minutes."]}}